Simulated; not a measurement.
{"formula": "C3H6O2", "space_group": "Pnma", "property": "refractive index and optical absorption", "method": {"name": "r²SCAN+rVV10 by independent particles, moved to HSE06's gap, without excitons, local fields, phonons or spin–orbit coupling", "program": "dft", "known_error": "In our tests on three crystals of molecules or rare-gas atoms the refractive index was 6 to 9% too high, partly because their relaxed cells are denser than the measured ones."}, "notes": ["Local fields, which are strong in a molecule or a molecular ion, would lower the index most along its bonds, and can halve the birefringence, though they hardly changed a carbonate's.", "The onsets rest on HSE06's gap, which is too narrow in such crystals, and leave out excitons, which lower a real edge and so take back much of that error, or reverse it. In our two tests, that gap lay 0.3 and 0.4 eV above the measured edge of absorption.", "Coordinates of k are in the reciprocal axes of the conventional cell.", "The remaining notes are on the crystal's structure and ground state.", "In a crystal of molecules, the gap in r²SCAN+rVV10 was typically 35 to 45% narrower than by G₀W₀ in our tests."], "structure": {"cell": {"a": 5.396, "b": 6.184, "c": 10.686}, "sites": [["C", "4c", 0.0681, 0.25, 0.502], ["C", "4c", 0.1646, 0.25, 0.6333], ["C", "4c", 0.2599, 0.25, 0.4009], ["H", "4c", 0.277, 0.25, 0.2196], ["H", "4c", 0.3665, 0.25, 0.6355], ["H", "8d", 0.0947, 0.107, 0.6818], ["H", "8d", 0.1206, 0.6081, 0.9159], ["O", "4c", 0.1468, 0.25, 0.283], ["O", "4c", 0.3469, 0.25, 0.0224]], "relaxed_in": "r²SCAN+rVV10", "starting_structure": "a measured one from the Crystallography Open Database"}, "values": {"refractive_index_at_long_wavelengths": 1.56, "electronic_permittivity": 2.44, "refractive_index_at_589_nm": 1.57, "refractive_index_at_589_nm_by_polarisation": {"along a": 1.65, "along b": 1.49, "along c": 1.58}, "birefringence_at_long_wavelengths": 0.147, "birefringence_at_589_nm": 0.155, "abbe_number": 62, "onset_of_direct_absorption_at_1_per_μm_eV": 6.14, "onset_above_band_gap_eV": 0.49, "onset_of_direct_absorption_at_10_per_μm_eV": 6.42, "direct_absorption_at_589_nm_per_μm": 0, "efficiency_of_an_ideal_solar_cell_0.5_μm_thick_by_direct_absorption_percent": 0.0}, "ground_state": {"method": "r²SCAN+rVV10", "program": "dft", "energy_above_hull_meV_per_atom": 177, "magnetic_order": "none"}, "notes_on_the_results": {"notes": ["Every transition is moved up by 1.37 eV, which makes the least direct gap 5.67 eV, as in HSE06. The band gap in HSE06 is 5.65 eV, and without phonons nothing is absorbed between the two.", "The transition across r²SCAN+rVV10's least direct gap, at the zone-boundary point k = (0, 0.5, 0.5), is forbidden or nearly so: its Kane energy 2|p|²/m is under 0.01 eV. The first transition at that point whose mean Kane energy is 1 eV or more lies 2.73 eV higher.", "Direct absorption that is under 1 per μm, but can still matter in a thick piece, begins at the least direct gap of 5.67 eV.", "Some polarisation reaches 1 per μm at 6.03 eV, and at 6.41 eV all of them do, a spread of 0.38 eV. By axis, it is first reached at 6.18 eV along a, 6.41 eV along b and 6.03 eV along c. In between, the strongest absorption falls back to 1.3 per μm, at 6.18 eV.", "Up to 13 eV, the mean ε₂, smoothed by 0.1 eV, has peaks of 1.2 at 6.6 eV, 3.4 at 8.8 eV and 2.2 at 10.4 eV.", "The remaining notes are on the crystal's structure and ground state.", "Its volume ends 7% smaller than in the measured structure from which it began. The calculation leaves out thermal and zero-point expansion.", "Another structure of this formula, a measured one (COD 5000204) in space group P2_1/c, made of separate C₃H₆O₂ molecules whose atoms are bonded differently, lies 87 meV per atom below the crystal."]}, "run_times": {"this_property": ["HSE06 single point with band energies (44 atoms, 18 k-points, bands at 6 k-points): 22 s on 16 vCPUs (Intel Xeon).", "r²SCAN+rVV10 single point with independent-particle optics (44 atoms, 48 k-points, 24-point k-mesh for the optics, 155 bands, k·p interpolation between the k-points): 29 s on 16 vCPUs (Intel Xeon).", "r²SCAN+rVV10 single point with independent-particle optics (44 atoms, 48 k-points, 1 k-point for the optics, 63 empty bands): 18 s on 16 vCPUs (Intel Xeon).", "Together these used 18 vCPU-minutes."]}}